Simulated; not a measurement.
{"material": "amorphous Nd₂O₃ on GaN", "family": "amorphous insulators on GaN and silicon carbide", "design": {"channel": "GaN", "host": "Nd", "guest": null, "share": 0.5, "nitrogen": 0}, "what": "one periodic stack of partly crystallised Nd₂O₃ and GaN(0001), with two interfaces", "formula": "Ga120Nd40H18N120O69", "method": "Quenched from the melt with the learned potential PET-MAD, and partly relaxed in r²SCAN (our DFT code) with the channel's inner planes held. The barriers use this stack's line-up, HSE06 edges for the channel, and dielectric-dependent PBE0 edges for the vibrating glass. The channel is two mirrored halves, whose backs are capped with hydrogen and face each other across a gap.", "check_against_measurements": {"summary": "Barriers for holes were compared with 18 photoemission values from three groups, mostly of simple oxides on GaN. A change of insulator within one group's values was 0.63 eV off, against 1.03 eV for predicting no change, but among the metal oxides alone it was hardly better than predicting no change. Barriers for electrons failed the same check (1.6 eV off, no better than no change), and oxynitrides, the interface's own dipole and the other properties are unchecked.", "properties": {"barrier for holes": {"bar": "missed, with an error in a change of 0.63 eV, where 0.5 was allowed and predicting no change gives 1.03", "least_change_taken_as_resolved": "0.65 eV"}}, "failed": {"barrier for electrons": "an error in a change of 1.63 eV, against a bar of 0.50 and 1.60 for predicting no change"}}, "known_limit": "Against 12 measured cases on GaN and SiC, ten of this method's conduction edges were within about 0.8 eV, as often high as low. MgO's was about 3 eV too low, and that of an oxide of Al and Ti 1.5 eV too high. So a change in the barrier for electrons between insulators was no better than predicting none. Where our DFT code holds a lanthanide's 4f shell in the core, it uses pslibrary's PAW files with an added f projector. That projector was set by agreement with VASP, so a repeat in VASP isn't wholly independent.", "caveats": ["The learned potential treated Nd as La. DFT has Nd with its 4f shell in the core, so the edges leave out any 4f levels.", "By our own rule, a cell is partly crystallised if its cations' strongest Bragg peak is over half a perfect crystal's. Glassy ones have 0.15 to 0.4 of it, and some lie between.", "The hybrid's gaps of these glasses can miss those of real films by about 2 eV either way. Silica's is 9.9 eV against a measured 8.9 (Afanas'ev and Stesmans, 2000), and MgO's barriers on GaN are 2.3 eV for holes and 0.1 for electrons, against a measured 1.2 and 2.8 (Supardan and colleagues, 2019)."], "quench_ps": 13.8, "partly_crystallised": true, "strongest_bragg_peak_of_the_cations": 0.567, "barriers_ev": {"electrons": 1.804, "holes": -0.005}, "r2scan_gap_at_one_k_point_ev": 1.785, "largest_force_left_ev_angstrom": 0.11, "structure_from_learned_potential": {"lattice_angstrom": [[9.567, 5.524, 0.0], [-9.567, 5.524, 0.0], [0.0, 0.0, 49.752]], "sites_fractional": [["Ga", 0.9938, 0.495, 0.5557], ["Ga", 0.1731, 0.8319, 0.5655], ["Ga", 0.0009, 0.9987, 0.567], ["Ga", 0.1615, 0.3367, 0.5663], ["Ga", 0.3293, 0.6663, 0.5555], ["Ga", 0.3378, 0.1699, 0.566], ["Ga", 0.5017, 0.4995, 0.5657], ["Ga", 0.6628, 0.828, 0.5655], ["Ga", 0.4957, 0.9988, 0.5543], ["Ga", 0.665, 0.3366, 0.5628], ["Ga", 0.8394, 0.6682, 0.5647], ["Ga", 0.8261, 0.1599, 0.5673], ["N", 0.1613, 0.6621, 0.5489], ["N", 0.3299, 0.0008, 0.55], ["N", 0.1673, 0.1706, 0.5534], ["N", 0.3331, 0.5001, 0.5515], ["N", 0.4981, 0.8321, 0.5495], ["N", 0.4984, 0.3351, 0.5506], ["N", 0.6688, 0.6654, 0.5519], ["N", 0.8309, 0.997, 0.5529], ["N", 0.6652, 0.1658, 0.5509], ["N", 0.8313, 0.5, 0.5492], ["N", 0.0071, 0.8358, 0.5521], ["N", 0.9915, 0.3258, 0.5514], ["Ga", 0.1655, 0.668, 0.5094], ["Ga", 0.3299, 0.0007, 0.5107], ["Ga", 0.1664, 0.1663, 0.5133], ["Ga", 0.3336, 0.4967, 0.5113], ["Ga", 0.5024, 0.8331, 0.5094], ["Ga", 0.4989, 0.3332, 0.5118], ["Ga", 0.667, 0.6661, 0.5125], ["Ga", 0.8339, 0.9996, 0.513], ["Ga", 0.67, 0.1696, 0.5109], ["Ga", 0.8311, 0.5007, 0.5102], ["Ga", 0.0004, 0.8343, 0.5127], ["Ga", 0.9993, 0.3297, 0.5113], ["N", 0.0, 0.5, 0.4989], ["N", 0.1667, 0.8333, 0.4989], ["N", 0.0, 0.0, 0.4989], ["N", 0.1667, 0.3333, 0.4989], ["N", 0.3333, 0.6667, 0.4989], ["N", 0.3333, 0.1667, 0.4989], ["N", 0.5, 0.5, 0.4989], ["N", 0.6667, 0.8333, 0.4989], ["N", 0.5, 0.0, 0.4989], ["N", 0.6667, 0.3333, 0.4989], ["N", 0.8333, 0.6667, 0.4989], ["N", 0.8333, 0.1667, 0.4989], ["Ga", 0.0, 0.5, 0.4595], ["Ga", 0.1667, 0.8333, 0.4595], ["Ga", 0.0, 0.0, 0.4595], ["Ga", 0.1667, 0.3333, 0.4595], ["Ga", 0.3333, 0.6667, 0.4595], ["Ga", 0.3333, 0.1667, 0.4595], ["Ga", 0.5, 0.5, 0.4595], ["Ga", 0.6667, 0.8333, 0.4595], ["Ga", 0.5, 0.0, 0.4595], ["Ga", 0.6667, 0.3333, 0.4595], ["Ga", 0.8333, 0.6667, 0.4595], ["Ga", 0.8333, 0.1667, 0.4595], ["N", 0.1667, 0.6667, 0.4467], ["N", 0.3333, 1.0, 0.4467], ["N", 0.1667, 0.1667, 0.4467], ["N", 0.3333, 0.5, 0.4467], ["N", 0.5, 0.8333, 0.4467], ["N", 0.5, 0.3333, 0.4467], ["N", 0.6667, 0.6667, 0.4467], ["N", 0.8333, 1.0, 0.4467], ["N", 0.6667, 0.1667, 0.4467], ["N", 0.8333, 0.5, 0.4467], ["N", 0.0, 0.8333, 0.4467], ["N", 1.0, 0.3333, 0.4467], ["Ga", 0.1667, 0.6667, 0.4073], ["Ga", 0.3333, 1.0, 0.4073], ["Ga", 0.1667, 0.1667, 0.4073], ["Ga", 0.3333, 0.5, 0.4073], ["Ga", 0.5, 0.8333, 0.4073], ["Ga", 0.5, 0.3333, 0.4073], ["Ga", 0.6667, 0.6667, 0.4073], ["Ga", 0.8333, 1.0, 0.4073], ["Ga", 0.6667, 0.1667, 0.4073], ["Ga", 0.8333, 0.5, 0.4073], ["Ga", 0.0, 0.8333, 0.4073], ["Ga", 1.0, 0.3333, 0.4073], ["N", 0.0, 0.5, 0.3945], ["N", 0.1667, 0.8333, 0.3945], ["N", 0.0, 0.0, 0.3945], ["N", 0.1667, 0.3333, 0.3945], ["N", 0.3333, 0.6667, 0.3945], ["N", 0.3333, 0.1667, 0.3945], ["N", 0.5, 0.5, 0.3945], ["N", 0.6667, 0.8333, 0.3945], ["N", 0.5, 0.0, 0.3945], ["N", 0.6667, 0.3333, 0.3945], ["N", 0.8333, 0.6667, 0.3945], ["N", 0.8333, 0.1667, 0.3945], ["Ga", 0.0, 0.5, 0.3551], ["Ga", 0.1667, 0.8333, 0.3551], ["Ga", 0.0, 0.0, 0.3551], ["Ga", 0.1667, 0.3333, 0.3551], ["Ga", 0.3333, 0.6667, 0.3551], ["Ga", 0.3333, 0.1667, 0.3551], ["Ga", 0.5, 0.5, 0.3551], ["Ga", 0.6667, 0.8333, 0.3551], ["Ga", 0.5, 0.0, 0.3551], ["Ga", 0.6667, 0.3333, 0.3551], ["Ga", 0.8333, 0.6667, 0.3551], ["Ga", 0.8333, 0.1667, 0.3551], ["N", 0.1667, 0.6667, 0.3423], ["N", 0.3333, 1.0, 0.3423], ["N", 0.1667, 0.1667, 0.3423], ["N", 0.3333, 0.5, 0.3423], ["N", 0.5, 0.8333, 0.3423], ["N", 0.5, 0.3333, 0.3423], ["N", 0.6667, 0.6667, 0.3423], ["N", 0.8333, 1.0, 0.3423], ["N", 0.6667, 0.1667, 0.3423], ["N", 0.8333, 0.5, 0.3423], ["N", 0.0, 0.8333, 0.3423], ["N", 1.0, 0.3333, 0.3423], ["H", 0.3333, 1.0, 0.3218], ["H", 0.1667, 0.1667, 0.3218], ["H", 0.3333, 0.5, 0.3218], ["H", 0.5, 0.8333, 0.3218], ["H", 0.6667, 0.6667, 0.3218], ["H", 0.6667, 0.1667, 0.3218], ["H", 0.8333, 0.5, 0.3218], ["H", 0.0, 0.8333, 0.3218], ["H", 1.0, 0.3333, 0.3218], ["Ga", 0.9976, 0.5006, 0.9976], ["Ga", 0.1737, 0.8365, 0.9978], ["Ga", 0.0, 0.995, 0.9985], ["Ga", 0.1698, 0.345, 0.9989], ["Ga", 0.332, 0.6675, 0.0097], ["Ga", 0.3309, 0.1743, 0.9995], ["Ga", 0.5027, 0.501, 0.0089], ["Ga", 0.6581, 0.8251, 0.0006], ["Ga", 0.5059, 0.0024, 0.9986], ["Ga", 0.6666, 0.3308, 0.9999], ["Ga", 0.8285, 0.6617, 0.999], ["Ga", 0.8426, 0.1649, 0.9999], ["N", 0.1639, 0.6663, 0.0128], ["N", 0.338, 0.0071, 0.0112], ["N", 0.1621, 0.1703, 0.0119], ["N", 0.3363, 0.5021, 0.015], ["N", 0.4985, 0.8355, 0.0144], ["N", 0.5005, 0.3328, 0.0137], ["N", 0.6683, 0.6671, 0.0145], ["N", 0.8302, 0.991, 0.0122], ["N", 0.6722, 0.1657, 0.0122], ["N", 0.8314, 0.4983, 0.0126], ["N", 0.0017, 0.8286, 0.0113], ["N", 0.0028, 0.3388, 0.0127], ["Ga", 0.1624, 0.6665, 0.0529], ["Ga", 0.3339, 0.0006, 0.0513], ["Ga", 0.1654, 0.1666, 0.0516], ["Ga", 0.3316, 0.4977, 0.0548], ["Ga", 0.5026, 0.8366, 0.0537], ["Ga", 0.5003, 0.3305, 0.0534], ["Ga", 0.6698, 0.6691, 0.0537], ["Ga", 0.834, 0.9996, 0.0518], ["Ga", 0.6679, 0.1665, 0.0517], ["Ga", 0.8332, 0.4998, 0.0517], ["Ga", 0.0003, 0.833, 0.0512], ["Ga", 0.0001, 0.3344, 0.0518], ["N", 0.0, 0.5, 0.0651], ["N", 0.1667, 0.8333, 0.0651], ["N", 0.0, 0.0, 0.0651], ["N", 0.1667, 0.3333, 0.0651], ["N", 0.3333, 0.6667, 0.0651], ["N", 0.3333, 0.1667, 0.0651], ["N", 0.5, 0.5, 0.0651], ["N", 0.6667, 0.8333, 0.0651], ["N", 0.5, 0.0, 0.0651], ["N", 0.6667, 0.3333, 0.0651], ["N", 0.8333, 0.6667, 0.0651], ["N", 0.8333, 0.1667, 0.0651], ["Ga", 0.0, 0.5, 0.1044], ["Ga", 0.1667, 0.8333, 0.1044], ["Ga", 0.0, 0.0, 0.1044], ["Ga", 0.1667, 0.3333, 0.1044], ["Ga", 0.3333, 0.6667, 0.1044], ["Ga", 0.3333, 0.1667, 0.1044], ["Ga", 0.5, 0.5, 0.1044], ["Ga", 0.6667, 0.8333, 0.1044], ["Ga", 0.5, 0.0, 0.1044], ["Ga", 0.6667, 0.3333, 0.1044], ["Ga", 0.8333, 0.6667, 0.1044], ["Ga", 0.8333, 0.1667, 0.1044], ["N", 0.1667, 0.6667, 0.1173], ["N", 0.3333, 1.0, 0.1173], ["N", 0.1667, 0.1667, 0.1173], ["N", 0.3333, 0.5, 0.1173], ["N", 0.5, 0.8333, 0.1173], ["N", 0.5, 0.3333, 0.1173], ["N", 0.6667, 0.6667, 0.1173], ["N", 0.8333, 1.0, 0.1173], ["N", 0.6667, 0.1667, 0.1173], ["N", 0.8333, 0.5, 0.1173], ["N", 0.0, 0.8333, 0.1173], ["N", 1.0, 0.3333, 0.1173], ["Ga", 0.1667, 0.6667, 0.1566], ["Ga", 0.3333, 1.0, 0.1566], ["Ga", 0.1667, 0.1667, 0.1566], ["Ga", 0.3333, 0.5, 0.1566], ["Ga", 0.5, 0.8333, 0.1566], ["Ga", 0.5, 0.3333, 0.1566], ["Ga", 0.6667, 0.6667, 0.1566], ["Ga", 0.8333, 1.0, 0.1566], ["Ga", 0.6667, 0.1667, 0.1566], ["Ga", 0.8333, 0.5, 0.1566], ["Ga", 0.0, 0.8333, 0.1566], ["Ga", 1.0, 0.3333, 0.1566], ["N", 0.0, 0.5, 0.1695], ["N", 0.1667, 0.8333, 0.1695], ["N", 0.0, 0.0, 0.1695], ["N", 0.1667, 0.3333, 0.1695], ["N", 0.3333, 0.6667, 0.1695], ["N", 0.3333, 0.1667, 0.1695], ["N", 0.5, 0.5, 0.1695], ["N", 0.6667, 0.8333, 0.1695], ["N", 0.5, 0.0, 0.1695], ["N", 0.6667, 0.3333, 0.1695], ["N", 0.8333, 0.6667, 0.1695], ["N", 0.8333, 0.1667, 0.1695], ["Ga", 0.0, 0.5, 0.2088], ["Ga", 0.1667, 0.8333, 0.2088], ["Ga", 0.0, 0.0, 0.2088], ["Ga", 0.1667, 0.3333, 0.2088], ["Ga", 0.3333, 0.6667, 0.2088], ["Ga", 0.3333, 0.1667, 0.2088], ["Ga", 0.5, 0.5, 0.2088], ["Ga", 0.6667, 0.8333, 0.2088], ["Ga", 0.5, 0.0, 0.2088], ["Ga", 0.6667, 0.3333, 0.2088], ["Ga", 0.8333, 0.6667, 0.2088], ["Ga", 0.8333, 0.1667, 0.2088], ["N", 0.1667, 0.6667, 0.2217], ["N", 0.3333, 1.0, 0.2217], ["N", 0.1667, 0.1667, 0.2217], ["N", 0.3333, 0.5, 0.2217], ["N", 0.5, 0.8333, 0.2217], ["N", 0.5, 0.3333, 0.2217], ["N", 0.6667, 0.6667, 0.2217], ["N", 0.8333, 1.0, 0.2217], ["N", 0.6667, 0.1667, 0.2217], ["N", 0.8333, 0.5, 0.2217], ["N", 0.0, 0.8333, 0.2217], ["N", 1.0, 0.3333, 0.2217], ["H", 0.3333, 1.0, 0.2422], ["H", 0.1667, 0.1667, 0.2422], ["H", 0.3333, 0.5, 0.2422], ["H", 0.5, 0.8333, 0.2422], ["H", 0.6667, 0.6667, 0.2422], ["H", 0.6667, 0.1667, 0.2422], ["H", 0.8333, 0.5, 0.2422], ["H", 0.0, 0.8333, 0.2422], ["H", 1.0, 0.3333, 0.2422], ["O", 0.2347, 0.1264, 0.907], ["Nd", 0.197, 0.1969, 0.6279], ["O", 0.2038, 0.834, 0.9613], ["O", 0.1259, 0.6452, 0.7527], ["O", 0.1535, 0.1423, 0.8461], ["O", 0.6252, 0.2774, 0.756], ["O", 0.6416, 0.3136, 0.9633], ["Nd", 0.0023, 0.1804, 0.6966], ["Nd", 0.3788, 0.4492, 0.8112], ["O", 0.7869, 0.9448, 0.6961], ["Nd", 0.5317, 0.8431, 0.8081], ["Nd", 0.0716, 0.5857, 0.7004], ["Nd", 0.6691, 0.2767, 0.8106], ["O", 0.3331, 0.2137, 0.9632], ["O", 0.5314, 0.4794, 0.8917], ["O", 0.5166, 0.862, 0.8541], ["O", 0.8137, 0.4982, 0.9158], ["O", 0.7098, 0.3032, 0.6487], ["O", 0.0443, 0.5872, 0.6524], ["O", 0.2248, 0.8052, 0.5985], ["O", 0.5513, 0.2079, 0.9091], ["Nd", 0.6922, 0.3134, 0.6945], ["O", 0.8689, 0.836, 0.9077], ["Nd", 0.4783, 0.0479, 0.7519], ["O", 0.5134, 0.9789, 0.9619], ["O", 0.858, 0.9289, 0.849], ["O", 0.4336, 0.4568, 0.7671], ["Nd", 0.4347, 0.2535, 0.873], ["Nd", 0.7839, 0.7059, 0.6935], ["O", 0.8148, 0.1323, 0.9087], ["Nd", 0.056, 0.7893, 0.6299], ["O", 0.3081, 0.6148, 0.7964], ["Nd", 0.263, 0.0156, 0.6933], ["O", 0.8821, 0.1647, 0.9639], ["O", 0.0686, 0.8521, 0.8004], ["O", 0.6779, 0.3422, 0.5986], ["O", 0.4819, 0.0404, 0.8], ["Nd", 0.6116, 0.4676, 0.9347], ["Nd", 0.2668, 0.0658, 0.8131], ["Nd", 0.0493, 0.9479, 0.8754], ["Nd", 0.1408, 0.2041, 0.9409], ["O", 0.831, 0.7465, 0.6495], ["O", 0.4899, 0.4969, 0.6026], ["O", 0.9208, 0.3372, 0.6878], ["O", 0.0557, 0.8059, 0.7041], ["O", 0.0843, 0.5953, 0.8433], ["O", 0.4639, 0.296, 0.8241], ["Nd", 0.3459, 0.6257, 0.7473], ["Nd", 0.543, 0.8663, 0.6881], ["O", 0.8193, 0.5312, 0.7171], ["O", 0.2139, 0.4022, 0.9637], ["Nd", 0.9649, 0.1306, 0.8193], ["O", 0.6026, 0.7751, 0.9656], ["O", 0.8053, 0.5212, 0.7955], ["O", 0.6016, 0.9807, 0.6478], ["Nd", 0.8179, 0.3041, 0.9388], ["Nd", 0.7891, 0.9373, 0.9379], ["Nd", 0.6702, 0.5034, 0.755], ["Nd", 0.0496, 0.5428, 0.799], ["O", 0.9789, 0.1579, 0.6498], ["O", 0.7735, 0.9422, 0.7947], ["O", 0.6061, 0.463, 0.6773], ["O", 0.5048, 0.0714, 0.7032], ["Nd", 0.4151, 0.7602, 0.9412], ["O", 0.2477, 0.2112, 0.6981], ["O", 0.262, 0.035, 0.7477], ["Nd", 0.2681, 0.7845, 0.8669], ["O", 0.5878, 0.8179, 0.9105], ["O", 0.0673, 0.735, 0.8914], ["O", 0.8235, 0.7475, 0.7599], ["O", 0.0103, 0.9859, 0.9614], ["O", 0.273, 0.4207, 0.6514], ["Nd", 0.3766, 0.0597, 0.938], ["O", 0.8644, 0.6499, 0.6001], ["O", 0.2021, 0.0074, 0.6505], ["O", 0.9853, 0.5129, 0.9611], ["Nd", 0.3849, 0.6109, 0.6232], ["O", 0.5215, 0.6823, 0.659], ["Nd", 0.2237, 0.2369, 0.7487], ["O", 0.2914, 0.9913, 0.8558], ["Nd", 0.8237, 0.7489, 0.8117], ["O", 0.1527, 0.3717, 0.6018], ["O", 0.7942, 0.1504, 0.6037], ["O", 0.6118, 0.8052, 0.6005], ["Nd", 0.6155, 0.0541, 0.8846], ["O", 0.7859, 0.6446, 0.9627], ["Nd", 0.8803, 0.5201, 0.8699], ["Nd", 0.6768, 0.5065, 0.6292], ["O", 0.9093, 0.3076, 0.8094], ["O", 0.8186, 0.6628, 0.8548], ["Nd", 0.5668, 0.1252, 0.6204], ["O", 0.317, 0.7036, 0.7025], ["O", 0.9892, 0.0855, 0.7401], ["O", 0.6722, 0.2638, 0.8568], ["O", 0.5801, 0.6615, 0.8237], ["Nd", 0.7613, 0.9077, 0.7471], ["Nd", 0.6601, 0.732, 0.873], ["Nd", 0.7863, 0.9389, 0.6322], ["O", 0.1785, 0.225, 0.7941], ["Nd", 0.0591, 0.8128, 0.7529], ["O", 0.3619, 0.1612, 0.6019], ["Nd", 0.9885, 0.7182, 0.9365], ["Nd", 0.399, 0.4757, 0.6893], ["O", 0.5795, 0.6638, 0.7199], ["Nd", 0.9496, 0.3492, 0.6374], ["O", 0.383, 0.8869, 0.9087], ["O", 0.0011, 0.9937, 0.6039], ["O", 0.203, 0.4134, 0.7237], ["O", 0.5287, 0.8638, 0.7564]]}, "structure_after_r2scan": {"lattice_angstrom": [[9.567, 5.524, 0.0], [-9.567, 5.524, 0.0], [0.0, 0.0, 49.752]], "sites_fractional": [["Ga", 0.9957, 0.4966, 0.558], ["Ga", 0.1708, 0.8323, 0.566], ["Ga", 0.0016, 0.9999, 0.5676], ["Ga", 0.165, 0.3392, 0.5678], ["Ga", 0.3307, 0.667, 0.5572], ["Ga", 0.34, 0.1698, 0.5671], ["Ga", 0.5092, 0.5014, 0.5653], ["Ga", 0.6648, 0.8286, 0.5669], ["Ga", 0.4965, 0.9991, 0.5559], ["Ga", 0.667, 0.3368, 0.5642], ["Ga", 0.8408, 0.6687, 0.566], ["Ga", 0.8271, 0.1608, 0.5682], ["N", 0.163, 0.6628, 0.5494], ["N", 0.3304, 0.0, 0.5504], ["N", 0.1695, 0.1723, 0.554], ["N", 0.3373, 0.5018, 0.5521], ["N", 0.4997, 0.8327, 0.5501], ["N", 0.5007, 0.3342, 0.5508], ["N", 0.6731, 0.6687, 0.5518], ["N", 0.8317, 0.9982, 0.5531], ["N", 0.6664, 0.166, 0.5512], ["N", 0.833, 0.5007, 0.5498], ["N", 0.0063, 0.8365, 0.5522], ["N", 0.9943, 0.3276, 0.5522], ["Ga", 0.1655, 0.6676, 0.5102], ["Ga", 0.3303, 0.0007, 0.5113], ["Ga", 0.1667, 0.1668, 0.514], ["Ga", 0.334, 0.4972, 0.512], ["Ga", 0.5024, 0.8332, 0.5103], ["Ga", 0.4993, 0.333, 0.5123], ["Ga", 0.6681, 0.667, 0.5128], ["Ga", 0.8339, 0.9997, 0.5136], ["Ga", 0.6697, 0.1693, 0.5116], ["Ga", 0.8317, 0.5009, 0.5111], ["Ga", 0.0002, 0.8343, 0.5131], ["Ga", 0.9993, 0.3302, 0.5122], ["N", 0.0, 0.5, 0.4989], ["N", 0.1667, 0.8333, 0.4989], ["N", 0.0, 0.0, 0.4989], ["N", 0.1667, 0.3333, 0.4989], ["N", 0.3333, 0.6667, 0.4989], ["N", 0.3333, 0.1667, 0.4989], ["N", 0.5, 0.5, 0.4989], ["N", 0.6667, 0.8333, 0.4989], ["N", 0.5, 0.0, 0.4989], ["N", 0.6667, 0.3333, 0.4989], ["N", 0.8333, 0.6667, 0.4989], ["N", 0.8333, 0.1667, 0.4989], ["Ga", 0.0, 0.5, 0.4595], ["Ga", 0.1667, 0.8333, 0.4595], ["Ga", 0.0, 0.0, 0.4595], ["Ga", 0.1667, 0.3333, 0.4595], ["Ga", 0.3333, 0.6667, 0.4595], ["Ga", 0.3333, 0.1667, 0.4595], ["Ga", 0.5, 0.5, 0.4595], ["Ga", 0.6667, 0.8333, 0.4595], ["Ga", 0.5, 0.0, 0.4595], ["Ga", 0.6667, 0.3333, 0.4595], ["Ga", 0.8333, 0.6667, 0.4595], ["Ga", 0.8333, 0.1667, 0.4595], ["N", 0.1667, 0.6667, 0.4467], ["N", 0.3333, 1.0, 0.4467], ["N", 0.1667, 0.1667, 0.4467], ["N", 0.3333, 0.5, 0.4467], ["N", 0.5, 0.8333, 0.4467], ["N", 0.5, 0.3333, 0.4467], ["N", 0.6667, 0.6667, 0.4467], ["N", 0.8333, 1.0, 0.4467], ["N", 0.6667, 0.1667, 0.4467], ["N", 0.8333, 0.5, 0.4467], ["N", 0.0, 0.8333, 0.4467], ["N", 1.0, 0.3333, 0.4467], ["Ga", 0.1667, 0.6667, 0.4073], ["Ga", 0.3333, 1.0, 0.4073], ["Ga", 0.1667, 0.1667, 0.4073], ["Ga", 0.3333, 0.5, 0.4073], ["Ga", 0.5, 0.8333, 0.4073], ["Ga", 0.5, 0.3333, 0.4073], ["Ga", 0.6667, 0.6667, 0.4073], ["Ga", 0.8333, 1.0, 0.4073], ["Ga", 0.6667, 0.1667, 0.4073], ["Ga", 0.8333, 0.5, 0.4073], ["Ga", 0.0, 0.8333, 0.4073], ["Ga", 1.0, 0.3333, 0.4073], ["N", 0.0, 0.5, 0.3945], ["N", 0.1667, 0.8333, 0.3945], ["N", 0.0, 0.0, 0.3945], ["N", 0.1667, 0.3333, 0.3945], ["N", 0.3333, 0.6667, 0.3945], ["N", 0.3333, 0.1667, 0.3945], ["N", 0.5, 0.5, 0.3945], ["N", 0.6667, 0.8333, 0.3945], ["N", 0.5, 0.0, 0.3945], ["N", 0.6667, 0.3333, 0.3945], ["N", 0.8333, 0.6667, 0.3945], ["N", 0.8333, 0.1667, 0.3945], ["Ga", 0.0, 0.5, 0.3551], ["Ga", 0.1667, 0.8333, 0.3551], ["Ga", 0.0, 0.0, 0.3551], ["Ga", 0.1667, 0.3333, 0.3551], ["Ga", 0.3333, 0.6667, 0.3551], ["Ga", 0.3333, 0.1667, 0.3551], ["Ga", 0.5, 0.5, 0.3551], ["Ga", 0.6667, 0.8333, 0.3551], ["Ga", 0.5, 0.0, 0.3551], ["Ga", 0.6667, 0.3333, 0.3551], ["Ga", 0.8333, 0.6667, 0.3551], ["Ga", 0.8333, 0.1667, 0.3551], ["N", 0.1667, 0.6667, 0.3423], ["N", 0.3333, 1.0, 0.3423], ["N", 0.1667, 0.1667, 0.3423], ["N", 0.3333, 0.5, 0.3423], ["N", 0.5, 0.8333, 0.3423], ["N", 0.5, 0.3333, 0.3423], ["N", 0.6667, 0.6667, 0.3423], ["N", 0.8333, 1.0, 0.3423], ["N", 0.6667, 0.1667, 0.3423], ["N", 0.8333, 0.5, 0.3423], ["N", 0.0, 0.8333, 0.3423], ["N", 1.0, 0.3333, 0.3423], ["H", 0.3333, 1.0, 0.3218], ["H", 0.1667, 0.1667, 0.3218], ["H", 0.3333, 0.5, 0.3218], ["H", 0.5, 0.8333, 0.3218], ["H", 0.6667, 0.6667, 0.3218], ["H", 0.6667, 0.1667, 0.3218], ["H", 0.8333, 0.5, 0.3218], ["H", 0.0, 0.8333, 0.3218], ["H", 1.0, 0.3333, 0.3218], ["Ga", 0.999, 0.5024, 0.9971], ["Ga", 0.1709, 0.8377, 0.9963], ["Ga", 0.9966, 0.9936, 0.9985], ["Ga", 0.1686, 0.3432, 0.9983], ["Ga", 0.3324, 0.6681, 0.0081], ["Ga", 0.33, 0.1705, 0.9993], ["Ga", 0.5021, 0.5012, 0.0068], ["Ga", 0.6609, 0.8293, 1.0], ["Ga", 0.5027, 0.0014, 0.9982], ["Ga", 0.6672, 0.3302, 0.998], ["Ga", 0.8259, 0.6594, 0.9969], ["Ga", 0.8413, 0.1651, 0.9994], ["N", 0.1654, 0.6689, 0.0122], ["N", 0.3354, 0.0044, 0.0116], ["N", 0.1619, 0.1689, 0.0119], ["N", 0.3358, 0.5022, 0.0146], ["N", 0.4989, 0.8356, 0.0141], ["N", 0.501, 0.3331, 0.0127], ["N", 0.6678, 0.6676, 0.0136], ["N", 0.8306, 0.9934, 0.0128], ["N", 0.6704, 0.1652, 0.0119], ["N", 0.8306, 0.4978, 0.012], ["N", 0.9985, 0.8267, 0.011], ["N", 0.0028, 0.3392, 0.0125], ["Ga", 0.1628, 0.667, 0.0522], ["Ga", 0.3333, 1.0, 0.051], ["Ga", 0.1652, 0.1665, 0.0512], ["Ga", 0.332, 0.4981, 0.054], ["Ga", 0.5023, 0.8364, 0.0531], ["Ga", 0.5006, 0.3309, 0.0525], ["Ga", 0.6697, 0.6689, 0.0527], ["Ga", 0.8339, 0.9999, 0.0517], ["Ga", 0.6676, 0.1666, 0.0511], ["Ga", 0.8328, 0.4998, 0.051], ["Ga", 0.9996, 0.8321, 0.0506], ["Ga", 0.0001, 0.3345, 0.0514], ["N", 0.0, 0.5, 0.0651], ["N", 0.1667, 0.8333, 0.0651], ["N", 0.0, 0.0, 0.0651], ["N", 0.1667, 0.3333, 0.0651], ["N", 0.3333, 0.6667, 0.0651], ["N", 0.3333, 0.1667, 0.0651], ["N", 0.5, 0.5, 0.0651], ["N", 0.6667, 0.8333, 0.0651], ["N", 0.5, 0.0, 0.0651], ["N", 0.6667, 0.3333, 0.0651], ["N", 0.8333, 0.6667, 0.0651], ["N", 0.8333, 0.1667, 0.0651], ["Ga", 0.0, 0.5, 0.1044], ["Ga", 0.1667, 0.8333, 0.1044], ["Ga", 0.0, 0.0, 0.1044], ["Ga", 0.1667, 0.3333, 0.1044], ["Ga", 0.3333, 0.6667, 0.1044], ["Ga", 0.3333, 0.1667, 0.1044], ["Ga", 0.5, 0.5, 0.1044], ["Ga", 0.6667, 0.8333, 0.1044], ["Ga", 0.5, 0.0, 0.1044], ["Ga", 0.6667, 0.3333, 0.1044], ["Ga", 0.8333, 0.6667, 0.1044], ["Ga", 0.8333, 0.1667, 0.1044], ["N", 0.1667, 0.6667, 0.1173], ["N", 0.3333, 1.0, 0.1173], ["N", 0.1667, 0.1667, 0.1173], ["N", 0.3333, 0.5, 0.1173], ["N", 0.5, 0.8333, 0.1173], ["N", 0.5, 0.3333, 0.1173], ["N", 0.6667, 0.6667, 0.1173], ["N", 0.8333, 1.0, 0.1173], ["N", 0.6667, 0.1667, 0.1173], ["N", 0.8333, 0.5, 0.1173], ["N", 0.0, 0.8333, 0.1173], ["N", 1.0, 0.3333, 0.1173], ["Ga", 0.1667, 0.6667, 0.1566], ["Ga", 0.3333, 1.0, 0.1566], ["Ga", 0.1667, 0.1667, 0.1566], ["Ga", 0.3333, 0.5, 0.1566], ["Ga", 0.5, 0.8333, 0.1566], ["Ga", 0.5, 0.3333, 0.1566], ["Ga", 0.6667, 0.6667, 0.1566], ["Ga", 0.8333, 1.0, 0.1566], ["Ga", 0.6667, 0.1667, 0.1566], ["Ga", 0.8333, 0.5, 0.1566], ["Ga", 0.0, 0.8333, 0.1566], ["Ga", 1.0, 0.3333, 0.1566], ["N", 0.0, 0.5, 0.1695], ["N", 0.1667, 0.8333, 0.1695], ["N", 0.0, 0.0, 0.1695], ["N", 0.1667, 0.3333, 0.1695], ["N", 0.3333, 0.6667, 0.1695], ["N", 0.3333, 0.1667, 0.1695], ["N", 0.5, 0.5, 0.1695], ["N", 0.6667, 0.8333, 0.1695], ["N", 0.5, 0.0, 0.1695], ["N", 0.6667, 0.3333, 0.1695], ["N", 0.8333, 0.6667, 0.1695], ["N", 0.8333, 0.1667, 0.1695], ["Ga", 0.0, 0.5, 0.2088], ["Ga", 0.1667, 0.8333, 0.2088], ["Ga", 0.0, 0.0, 0.2088], ["Ga", 0.1667, 0.3333, 0.2088], ["Ga", 0.3333, 0.6667, 0.2088], ["Ga", 0.3333, 0.1667, 0.2088], ["Ga", 0.5, 0.5, 0.2088], ["Ga", 0.6667, 0.8333, 0.2088], ["Ga", 0.5, 0.0, 0.2088], ["Ga", 0.6667, 0.3333, 0.2088], ["Ga", 0.8333, 0.6667, 0.2088], ["Ga", 0.8333, 0.1667, 0.2088], ["N", 0.1667, 0.6667, 0.2217], ["N", 0.3333, 1.0, 0.2217], ["N", 0.1667, 0.1667, 0.2217], ["N", 0.3333, 0.5, 0.2217], ["N", 0.5, 0.8333, 0.2217], ["N", 0.5, 0.3333, 0.2217], ["N", 0.6667, 0.6667, 0.2217], ["N", 0.8333, 1.0, 0.2217], ["N", 0.6667, 0.1667, 0.2217], ["N", 0.8333, 0.5, 0.2217], ["N", 0.0, 0.8333, 0.2217], ["N", 1.0, 0.3333, 0.2217], ["H", 0.3333, 1.0, 0.2422], ["H", 0.1667, 0.1667, 0.2422], ["H", 0.3333, 0.5, 0.2422], ["H", 0.5, 0.8333, 0.2422], ["H", 0.6667, 0.6667, 0.2422], ["H", 0.6667, 0.1667, 0.2422], ["H", 0.8333, 0.5, 0.2422], ["H", 0.0, 0.8333, 0.2422], ["H", 1.0, 0.3333, 0.2422], ["O", 0.2266, 0.1202, 0.9065], ["Nd", 0.1961, 0.1753, 0.6307], ["O", 0.1904, 0.843, 0.9597], ["O", 0.1261, 0.6484, 0.7557], ["O", 0.1788, 0.1599, 0.8472], ["O", 0.663, 0.2786, 0.7488], ["O", 0.6496, 0.3064, 0.9614], ["Nd", 0.0011, 0.1743, 0.6979], ["Nd", 0.4122, 0.4567, 0.8063], ["O", 0.7985, 0.9475, 0.6977], ["Nd", 0.5467, 0.8477, 0.8071], ["Nd", 0.0702, 0.5979, 0.7023], ["Nd", 0.6918, 0.2802, 0.8129], ["O", 0.3286, 0.1954, 0.963], ["O", 0.5307, 0.49, 0.8895], ["O", 0.5288, 0.8797, 0.8526], ["O", 0.8319, 0.4987, 0.9129], ["O", 0.7165, 0.3098, 0.6499], ["O", 0.0378, 0.5859, 0.6542], ["O", 0.21, 0.8007, 0.5993], ["O", 0.5407, 0.2236, 0.9059], ["Nd", 0.703, 0.317, 0.6967], ["O", 0.8902, 0.8496, 0.9079], ["Nd", 0.4951, 0.0583, 0.7509], ["O", 0.4967, 0.9745, 0.9618], ["O", 0.8756, 0.9378, 0.8469], ["O", 0.4731, 0.4413, 0.7645], ["Nd", 0.4025, 0.2588, 0.8721], ["Nd", 0.7918, 0.7103, 0.6956], ["O", 0.8044, 0.1327, 0.9096], ["Nd", 0.0523, 0.7795, 0.6323], ["O", 0.33, 0.6183, 0.7935], ["Nd", 0.266, 0.0097, 0.6955], ["O", 0.8788, 0.163, 0.9638], ["O", 0.0723, 0.8975, 0.7997], ["O", 0.6858, 0.3423, 0.5997], ["O", 0.5015, 0.0591, 0.7989], ["Nd", 0.6243, 0.4546, 0.9283], ["Nd", 0.2918, 0.0834, 0.8123], ["Nd", 0.0549, 0.944, 0.8731], ["Nd", 0.1438, 0.1899, 0.942], ["O", 0.8256, 0.7466, 0.6506], ["O", 0.5186, 0.5047, 0.6019], ["O", 0.9293, 0.3397, 0.6891], ["O", 0.0539, 0.8098, 0.7062], ["O", 0.1061, 0.6114, 0.8415], ["O", 0.4844, 0.3058, 0.826], ["Nd", 0.354, 0.6503, 0.7455], ["Nd", 0.5433, 0.8666, 0.6895], ["O", 0.8369, 0.5382, 0.7171], ["O", 0.2156, 0.3938, 0.9633], ["Nd", 0.9895, 0.13, 0.8162], ["O", 0.6153, 0.7949, 0.9647], ["O", 0.8254, 0.5186, 0.7971], ["O", 0.6272, 0.9942, 0.6502], ["Nd", 0.8348, 0.3134, 0.9386], ["Nd", 0.7919, 0.9443, 0.9351], ["Nd", 0.7068, 0.4993, 0.7569], ["Nd", 0.0693, 0.531, 0.799], ["O", 0.9881, 0.1621, 0.6508], ["O", 0.783, 0.9406, 0.7945], ["O", 0.6222, 0.4755, 0.6798], ["O", 0.5091, 0.0824, 0.7024], ["Nd", 0.432, 0.7717, 0.9383], ["O", 0.234, 0.1989, 0.699], ["O", 0.2768, 0.0438, 0.7481], ["Nd", 0.2845, 0.7993, 0.8659], ["O", 0.596, 0.8106, 0.9087], ["O", 0.0852, 0.7465, 0.8912], ["O", 0.8351, 0.7493, 0.7577], ["O", 0.9972, 0.9813, 0.9618], ["O", 0.3284, 0.3958, 0.6481], ["Nd", 0.3776, 0.0574, 0.9347], ["O", 0.8677, 0.6496, 0.6011], ["O", 0.2031, 0.9935, 0.652], ["O", 0.9934, 0.5164, 0.9609], ["Nd", 0.3868, 0.5832, 0.6227], ["O", 0.4699, 0.6751, 0.6625], ["Nd", 0.2376, 0.2451, 0.7476], ["O", 0.301, 0.9996, 0.8548], ["Nd", 0.8364, 0.7607, 0.8114], ["O", 0.1633, 0.3861, 0.6029], ["O", 0.7957, 0.1508, 0.6045], ["O", 0.6155, 0.8084, 0.6018], ["Nd", 0.6239, 0.0777, 0.8821], ["O", 0.7799, 0.6325, 0.961], ["Nd", 0.903, 0.5351, 0.8676], ["Nd", 0.6853, 0.5048, 0.6311], ["O", 0.9268, 0.3004, 0.8086], ["O", 0.8393, 0.6823, 0.8546], ["Nd", 0.5803, 0.1292, 0.6229], ["O", 0.3124, 0.7599, 0.7082], ["O", 0.9967, 0.1058, 0.7427], ["O", 0.7294, 0.2845, 0.8569], ["O", 0.594, 0.6721, 0.8239], ["Nd", 0.7745, 0.9137, 0.7479], ["Nd", 0.6679, 0.7364, 0.8705], ["Nd", 0.7949, 0.9442, 0.6337], ["O", 0.2098, 0.2393, 0.7937], ["Nd", 0.0737, 0.8249, 0.7549], ["O", 0.3647, 0.1569, 0.6026], ["Nd", 0.9858, 0.724, 0.9342], ["Nd", 0.414, 0.4764, 0.6897], ["O", 0.5725, 0.686, 0.7166], ["Nd", 0.9433, 0.345, 0.6411], ["O", 0.4013, 0.9015, 0.9066], ["O", 0.9996, 0.9954, 0.6042], ["O", 0.2391, 0.4362, 0.7235], ["O", 0.5482, 0.8805, 0.7562]]}, "definitions": "The barrier for holes is the channel's valence edge less the insulator's, and that for electrons is the insulator's conduction edge less the channel's. By our own rule, the glass's valence edge passes over one filled level for every 20 anions, which in oxides usually puts it 0.2 to 0.7 eV under the highest, and with nitrogen can put it further. Its conduction edge passes over up to as many empty levels that are spread over fewer than ten atoms.", "run_times": ["r²SCAN and HSE06 on the channel's crystal in our DFT code (4 atoms): 11 s on 16 vCPUs (Intel Xeon).", "melt, quench and vibrations of the glass with PET-MAD, 6 runs (95 atoms): 1,860 to 2,078 s each on 4 vCPUs (AMD EPYC).", "r²SCAN relaxation of the glass in our DFT code, 6 runs (95 atoms): 143 to 691 s each on 16 vCPUs (AMD EPYC, Intel Xeon).", "levels of the glass in our DFT code, once with HSE06 and twice with dielectric-dependent PBE0, 6 runs (95 atoms): 255 to 420 s each on 16 vCPUs (AMD EPYC, Intel Xeon).", "melt and quench of the insulator on the channel with PET-MAD, 10 runs (277 atoms): 751 to 1,693 s each on 16 vCPUs (AMD EPYC, Intel Xeon).", "r²SCAN relaxation of the stack in our DFT code, 10 runs (367 atoms): 500 to 1,508 s each on 16 vCPUs (AMD EPYC, Intel Xeon)."]}